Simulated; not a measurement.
{"formula": "Li2BeCl4", "space_group": "I-42m", "property": "effective masses", "method": {"name": "r²SCAN without spin–orbit coupling or phonons, as the bare bands' conductivity masses, averaged over each edge's carriers at 300 K", "program": "The DFT code and BoltzTraP2 26.3.1", "known_error": "We have no test on bands as narrow as its holes', whose masses depend strongly on the functional, and whose real carriers often hop as small polarons, while in our tests the electrons' masses of 12 semiconductors were 8% off HSE06's."}, "notes": ["A carrier's mass is the harmonic mean over directions.", "The distance to the next band is the least at one k-point, among the states within 0.1 eV of the edge.", "Coordinates of k are in the reciprocal axes of the conventional cell.", "The remaining notes are on the crystal's structure and ground state.", "The gap of a halide in r²SCAN is typically 25 to 35% too narrow, by our tests."], "caution": "The crystal's structure or ground state is in some doubt; see the notes after the results.", "values": {"electron_mass_mₑ": 0.51, "electron_density_of_states_mass_mₑ": 0.5, "effective_density_of_conduction_states_at_300_K_per_cm3": 8.9e+18, "conduction_bottom_at": "Γ", "distance_to_the_next_conduction_band_eV": 0.32, "hole_mass_mₑ": 5.4, "hole_masses_by_direction_mₑ": {"in the ab plane": 4.4, "along c": 10}, "hole_density_of_states_mass_mₑ": 12, "effective_density_of_valence_states_at_300_K_per_cm3": 1.1e+21, "valence_top_at": "near k = (0.57, 0, 0)", "distance_to_the_next_valence_band_eV": 0.07}, "structure": {"cell": {"a": 5.647, "c": 9.513}, "sites": [["Li", "4d", 0, 0.5, 0.25], ["Be", "2a", 0, 0, 0], ["Cl", "8i", 0.2118, 0.2118, 0.1184]], "relaxed_in": "r²SCAN", "starting_structure": "a calculated one from the Open Quantum Materials Database"}, "ground_state": {"method": "r²SCAN", "program": "dft", "energy_above_hull_meV_per_atom": 6, "magnetic_order": "none"}, "notes_on_the_results": {"notes": ["The remaining notes are on the crystal's structure and ground state.", "The crystal lies 6 meV per atom above another structure of this formula, one from the Materials Project in space group Pnma."]}, "run_times": {"this_property": ["r²SCAN single point with band energies, 2 runs (7 atoms, 75 k-points): 12 s (bands at 50 k-points) and 15 s (bands at 103 k-points) on 4 vCPUs (Intel Xeon).", "r²SCAN single point with band energies, 3 runs (7 atoms, 75 k-points): from 8 s to 11 s (both of those: bands at 320 k-points) on 16 vCPUs (Intel Xeon), summing to 28 s.", "BoltzTraP2, band interpolation and Boltzmann transport (7 atoms, 5 bands, 390 irreducible k-points): 5 s on 4 vCPUs (Intel Xeon).", "Together these used 9.6 vCPU-minutes."]}}